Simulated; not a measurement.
{"fragment": "MoF", "formula": "MoF", "covered_by": "C*, 12 in the cell, or 10.7 a nm²", "face": "Mo(110)", "about": "Part of a network of reactions for the thermal atomic layer deposition of Mo on itself. The slab was cut from the crystal at rev-vdW-DF2's lattice (a = 3.149 Å), and is 6.7 Å thick, with its lowest 50% of atoms held. In rev-vdW-DF2's tests of this slab with Cl, CO and an adatom, a finer k-mesh than the energies' moved an energy of adsorption by up to 0.03 eV (1.5%), a wider cell (where the site was the same) by 0.02 eV (0.8%), and more held layers by 0.02 eV (0.9%), where the percentages are of those energies' mean size. ", "method": "Plane-wave PAW DFT in our DFT code. rev-vdW-DF2 made the structures and vibrations, from starts that learned potentials proposed, and r²SCAN+rVV10, optB88-vdW and RPBE are single points on those structures. optB88-vdW is close kin to rev-vdW-DF2, so their agreement shows little. RPBE has no dispersion, so it binds large fragments too weakly, to the slab and to each other. A star marks what is adsorbed. Energies are electronic, with no zero-point energy unless they say so. PET-MAD ran with D3 dispersion. The slab is Mo64, with its lowest 32 atoms held, in a cell of 1.12 nm² by 25 Å, with a dipole correction. Its k-mesh is 2×2 shifted for structures and 3×3 for energies, which are extrapolated from a Gaussian smearing of 0.2 eV. Each energy had a search for lower electronic states. rev-vdW-DF2's also tested for a magnet, and the other methods have spin only where it found one. In a bond or a structure the slab's atoms are marked (s) and the layer's (l), and z is from the slab's highest atom under the layer alone. Atoms count as bonded within 1.22 times the sum of their covalent radii plus 0.1 Å, and hollows of different stacking aren't told apart. Wavenumbers are with the slab held still, so by the reduced mass the stretch of a bond to one of its atoms is too low, by up to about half where that atom is much the lighter. The layer is held still too, so the stretch of a heavy atom's bond to one of its light atoms can be several times too low. The layer's copies are spectators, and whatever the equation names is added to them. Every structure has that same count, which stay whole on the slab but are arranged anew, and its energy is taken against the layer alone, as its own search arranged it, which needn't be the lowest way. What is added can squeeze the spectators into the rest of a small cell, which can cost more than on a wide face at this coverage. Only a metal atom that is added, bare or in a complex, may bond to spectators, and not if one of its ligands is their like. Any other bond to one counts as another species, and so as another step. Whether such a layer would form, or last at a process's temperature, isn't tested here.", "the_layer_alone_in_rev-vdW-DF2": {"copies_by_their_bonds": {"C to 3 Mo": 4, "C to 5 Mo": 4, "C to 4 Mo": 2, "C to 6 Mo": 2}, "copies_under_a_slab_atom": 4, "it_rebuilds_the_face": "It moves atoms of the slab by up to about 1.6 Å."}, "known_errors": ["Against 9 binding energies of H, O and small molecules on Ru, Rh and Ir, derived from measurements, the mean absolute error was 0.33 eV (29% of the mean size) in rev-vdW-DF2, 0.49 (43%) in r²SCAN+rVV10, 0.33 (29%) in optB88-vdW and 0.29 (25%) in RPBE. In rev-vdW-DF2, all of them were too strong. RPBE's error is mostly that of NH₃ and two alkanes, which it binds too weakly or not at all. In rev-vdW-DF2, 7 differences between them of over 0.2 eV (0.61 on average) were 25% off, and 100% had the right sign. So rev-vdW-DF2 missed our pass mark (0.2 eV and 25%, with differences under 50% off and 85% right in sign). Trends between faces are barely tested. No measured case had a halogen, a precursor or a large ligand, or was on Mo or a compound.", "In all 26 whole reactions that were checked against tabulated enthalpies (of metal halides, carbonyls and RuO₄), all four methods put the way from the gaseous precursor to the film too far uphill, by a mean 1.6 to 1.9 eV a molecule (47% to 57% of the mean size). Their spread doesn't show this error, and how it's shared among the steps is unknown.", "That check is of clean faces. Among spectators only two values were checked, water's binding among O on Ru and CO's barrier to burning among O on Rh (with 0.44 of a layer, against the measured 0.5), and the mean absolute error was 0.18 eV (20% of the mean size) in rev-vdW-DF2, 0.33 (37%) in r²SCAN+rVV10, 0.18 (21%) in optB88-vdW and 0.27 (30%) in RPBE. These are too few for a pass.", "A lower arrangement may exist. A fragment that is no step's reactant has seldom had such a start.", "Of 161 random states and tops on covered faces, a search twice as long from another seed found one lower by over 0.1 eV for 29 (18%), by 1.12 eV at most, and only a higher one for 25. It found one for 1 of the 2 that had none.", "In 14 random cases with no spin in the narrower cells, VASP's r²SCAN+rVV10 gave the saddles' heights over their two ends within 0.008 eV of this program's on average (1.0% of their mean size), and 0.04 eV at worst."], "search": "The learned potential PET-MAD relaxed 56 starts, and then 32 changes to the lowest. Some were set aside, as two spectators came within bonding distance (16 starts); it broke up (1 start). Another learned potential relaxed the lowest again. DFT relaxed 4 of the proposed structures.", "reaction": "Mo(solid) + HF(g) → MoF* + 0.5 H2(g)", "its_energy_eV": {"covered": {"rev-vdW-DF2": -1.95, "r²SCAN+rVV10": -2.02, "optB88-vdW": -2.0, "RPBE": -1.87, "range": "0.15 eV, 8% of their mean size (0.07 eV without RPBE)", "signs": "agree"}, "clean": {"rev-vdW-DF2": -0.33, "r²SCAN+rVV10": -0.41, "optB88-vdW": -0.49, "RPBE": -0.34}}, "rise_from_the_clean_face_eV": {"rev-vdW-DF2": -1.61, "r²SCAN+rVV10": -1.6, "optB88-vdW": -1.51, "RPBE": -1.53, "range": "0.10 eV, 6% of their mean size (0.10 eV without RPBE)", "signs": "agree"}, "in_rev-vdW-DF2": {"bonded": "Mo to 4 Mo; Mo to a spectator's C (×2)", "bonded_on_the_clean_face": "Mo to 4 Mo", "bonds_to_the_slab_Å": {"Mo1–Mo(s)": [2.7, 2.72, 2.8, 3.3]}, "own_bonds_Å": {"Mo1–F2": 1.88}, "bader_charge_e": 0.68, "bader_charges_e": {"Mo1": 1.31, "F2": -0.63}, "work_function_eV": {"the_layer_alone": 5.25, "with_it": 5.36}, "wavenumbers_cm-1": "73 88 160 235 250 635", "to_the_nearest_spectators_Å": ["Mo1–C(l) 1.99", "Mo1–C(l) 1.99", "Mo1–C(l) 3.44"], "structure_Å": "Mo1 0.00 0.00 0.87; F2 -0.90 0.43 2.46; Mo(s) -1.85 1.54 -1.40; Mo(s) -0.76 -1.08 -1.51; Mo(s) 0.76 1.32 -1.37; Mo(s) 2.14 -1.07 -0.59; C(l) 1.82 0.68 0.41; C(l) 0.34 -1.84 0.17; C(l) -3.19 0.62 -0.28"}, "notes_on_the_results": {"doubts": ["MoF*, with the layer, moves an atom of the slab by about 1.53 Å, so it doesn't simply lie on the face as that was cut."]}, "run_times": ["a search for a fragment's layers with the learned potential PET-MAD (82 atoms): 2,179 s on 16 vCPUs (AMD EPYC).", "anneals by molecular dynamics, and relaxations with a learned potential, and not DFT (76 atoms): 111 s on one shared H100.", "relaxations with a learned potential, and not DFT, 2 runs (76 to 78 atoms): 1 to 2 s each on one shared H100.", "rev-vdW-DF2 relaxation of a slab in our DFT code, 7 runs (76 to 78 atoms): 40 to 204 s each on 16 vCPUs (AMD EPYC, Intel Xeon).", "rev-vdW-DF2 single point on a slab in our DFT code, with a search for lower electronic states, 7 runs (76 to 78 atoms): 20 to 648 s each on 16 vCPUs (AMD EPYC, Intel Xeon).", "a search for a fragment's poses with the learned potential PET-MAD (66 atoms): 68 s on 16 vCPUs (AMD EPYC).", "a search for a fragment's poses among spectators with the learned potential PET-MAD (78 atoms): 361 s on 16 vCPUs (Intel Xeon).", "r²SCAN+rVV10 single point on a slab in our DFT code, with a search for lower electronic states, 3 runs (76 to 78 atoms): 198 to 840 s each on 16 vCPUs (AMD EPYC, Intel Xeon).", "optB88-vdW single point on a slab in our DFT code, with a search for lower electronic states, 3 runs (76 to 78 atoms): 53 to 206 s each on 16 vCPUs (AMD EPYC, Intel Xeon).", "RPBE single point on a slab in our DFT code, with a search for lower electronic states, 3 runs (76 to 78 atoms): 49 to 142 s each on 16 vCPUs (AMD EPYC, Intel Xeon).", "rev-vdW-DF2 force constants of an adsorbate by finite differences in our DFT code (78 atoms): 470 s on 16 vCPUs (Intel Xeon)."]}